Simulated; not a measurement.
{"formula": "C12H8O14Sr2", "space_group": "P-1", "property": "band gap under pressure", "method": {"name": "r²SCAN+rVV10, from cells of slightly less and more volume with the shape and atoms relaxed, at 0 K", "program": "dft", "known_error": "In our tests of r²SCAN on nine mostly stiff crystals without moments, the gap's dE/d ln V was on average 1.0 eV from the measured one and its dE/dP 7 meV per GPa, though a soft crystal's error per GPa can be many times that."}, "notes": ["The remaining notes are on the crystal's structure and ground state.", "The gap in r²SCAN+rVV10 is typically 20 to 30% too narrow, by our tests."], "values": {"gap_slope_with_pressure_meV_per_GPa": -42.7, "gap_slope_with_log_volume_eV": 1.2, "least_direct_gap_slope_with_log_volume_eV": 1.3, "hydrostatic_bulk_modulus_GPa": 28.1}, "structure": {"cell": {"a": 7.002, "b": 7.718, "c": 7.965, "alpha": 99.12, "beta": 107.92, "gamma": 103.03}, "sites": [["Sr", "2i", 0.1628, 0.3507, 0.3682], ["H", "2i", 0.1208, 0.9075, 0.3912], ["H", "2i", 0.158, 0.6646, 0.1381], ["H", "2i", 0.385, 0.6879, 0.2752], ["H", "2i", 0.4414, 0.2899, 0.9362], ["C", "2i", 0.027, 0.9333, 0.0616], ["C", "2i", 0.291, 0.0291, 0.6392], ["C", "2i", 0.3515, 0.6638, 0.7122], ["C", "2i", 0.3948, 0.0065, 0.8232], ["C", "2i", 0.4246, 0.8401, 0.857], ["C", "2i", 0.4693, 0.1636, 0.9659], ["O", "2i", 0.0195, 0.7768, 0.9857], ["O", "2i", 0.0745, -0.0023, 0.2303], ["O", "2i", 0.1715, 0.5582, 0.6776], ["O", "2i", 0.1631, 0.8791, 0.5174], ["O", "2i", 0.2401, 0.6125, 0.2293], ["O", "2i", 0.3261, 0.1811, 0.6063], ["O", "2i", 0.4767, 0.629, 0.638]], "relaxed_in": "r²SCAN+rVV10", "starting_structure": "a measured one from the Crystallography Open Database"}, "ground_state": {"method": "r²SCAN+rVV10", "program": "dft", "energy_above_hull_meV_per_atom": 104, "band_gap_eV": 2.89, "magnetic_order": "none"}, "notes_on_the_results": {"notes": ["With 2% less and more volume (steps of 0.02 in ln V), and the shape and atoms relaxed, the pressure changes by +0.62 and −0.51 GPa, which is a bulk modulus of 28.1 GPa. Each 1% of volume changes a by 0.38%, b by 0.43% and c by 0.19%, and the angles too.", "The r²SCAN+rVV10 gap changes by −25 meV when squeezed and by +23 meV when stretched, so dE/d ln V is 1.20 eV and dE/dP is −42.7 meV per GPa.", "The least direct gap changes by −27 meV when squeezed and by +25 meV when stretched, so its dE/d ln V is 1.30 eV and its dE/dP is −46.3 meV per GPa."]}, "run_times": {"this_property": ["r²SCAN+rVV10 relaxation in a fixed cell, 11 runs (36 atoms, 96 k-points): from 18 s (6 steps) to 1.8 min (9 steps) on 16 vCPUs, summing to 8.8 min.", "r²SCAN+rVV10 single point with band energies, 3 runs (36 atoms, 36 k-points): from 6 s (bands at 53 k-points) to 25 s (bands at 77 k-points) on 16 vCPUs, summing to 54 s.", "Together these used 2.6 vCPU-hours."]}}